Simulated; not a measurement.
{"formula": "Rb2Au2ZrSe4", "space_group": "C222", "property": "refractive index and optical absorption", "method": {"name": "r²SCAN+rVV10 by independent particles, moved to HSE06's gap, without excitons, local fields, phonons or spin–orbit coupling", "program": "dft", "known_error": "In our tests on 54 crystals with direct gaps over 1.2 eV, it missed the refractive index measured below the gap by 3% on average, while Abbe numbers were about a quarter too high, and absorption near the edge was often only half the measured."}, "notes": ["If p, d or f levels of Au form a band edge, spin–orbit coupling mixes them, which can shrink the spread between polarisations.", "The onsets share the error of HSE06's gap. In our tests on 150 semiconductors to which it gave 1 to 4 eV, HSE06 missed the measured gap by 0.3 eV on average, and was up to about 1 eV too narrow in ionic ones.", "The remaining notes are on the crystal's structure and ground state.", "The gap in r²SCAN+rVV10 is typically 20 to 30% too narrow, by our tests."], "caution": "Some of these results are doubtful; see the notes after them.", "values": {"refractive_index_at_long_wavelengths": 2.51, "electronic_permittivity": 6.32, "refractive_index_at_589_nm": 2.84, "refractive_index_at_589_nm_by_polarisation": {"along a": 2.86, "along b": 2.82, "along c": 2.84}, "birefringence_at_long_wavelengths": 0.088, "birefringence_at_589_nm": 0.043, "abbe_number": null, "onset_of_direct_absorption_at_1_per_μm_eV": 2.01, "onset_above_band_gap_eV": 0.24, "onset_of_direct_absorption_at_10_per_μm_eV": 2.91, "direct_absorption_at_589_nm_per_μm": 1.4, "efficiency_of_an_ideal_solar_cell_0.5_μm_thick_by_direct_absorption_percent": 18.9}, "structure": {"cell": {"a": 6.111, "b": 13.779, "c": 6.105}, "sites": [["Rb", "4k", 0.25, 0.25, 0.2643], ["Au", "2a", 0, 0, 0], ["Au", "2c", 0.5, 0, 0.5], ["Zr", "2b", 0, 0.5, 0], ["Se", "8l", 0.2394, 0.3895, 0.7617]], "relaxed_in": "r²SCAN+rVV10", "starting_structure": "a calculated one from the Open Quantum Materials Database"}, "ground_state": {"method": "r²SCAN+rVV10", "program": "dft", "energy_above_hull_meV_per_atom": 46, "magnetic_order": "none"}, "notes_on_the_results": {"notes": ["Every transition is moved up by 0.59 eV, which makes the least direct gap 1.93 eV, as in HSE06. The band gap in HSE06 is 1.77 eV, and without phonons nothing is absorbed between the two.", "The transition across r²SCAN+rVV10's least direct gap, at Γ, is allowed: its Kane energy 2|p|²/m is 1.38 eV, as a mean over polarisations (0.00 along a, 4.1 along b and 0.00 along c).", "Some polarisation reaches 1 per μm at 1.94 eV, and at 2.28 eV all of them do, a spread of 0.34 eV. By axis, it is first reached at 2.26 eV along a, 1.94 eV along b and 2.28 eV along c.", "Up to 9 eV, the mean ε₂, smoothed by 0.1 eV, has peaks of 7.9 at 3.6 eV, 7.2 at 6.0 eV and 6.1 at 7.9 eV.", "Light of 589 nm lies above the direct gap, so the index there is the real part of a complex one, which we haven't tested and which can change fast with the wavelength. The mean index rises by 0.2115 from 656 to 486 nm, for an Abbe number of 8.7, which doesn't count, since the crystal absorbs at or near those wavelengths.", "Sunlight (AM1.5G) offers 20.5 mA/cm² above the band gap of 1.77 eV, of which a film 500 nm thick on a mirror, with no reflection at its front, absorbs 14.1 by direct transitions. With only the radiative loss of a perfect absorber with that gap, a film's efficiency would be 18.9%.", "Spin–orbit coupling, which is left out, narrows the least direct gap by 0.05 eV, and may move the onsets by as much."]}, "run_times": {"this_property": ["HSE06 single point with band energies (9 atoms, 90 k-points, bands at 4 k-points): 39 s on 16 vCPUs (Intel Xeon).", "r²SCAN+rVV10 single point with independent-particle optics (9 atoms, 64 k-points, 32-point k-mesh for the optics, 117 bands, k·p interpolation between the k-points): 1.7 min on 4 vCPUs (Intel Xeon).", "r²SCAN+rVV10 single point with independent-particle optics (9 atoms, 64 k-points, 1 k-point for the optics, 20 empty bands): 60 s on 4 vCPUs (Intel Xeon).", "Together these used 21 vCPU-minutes."]}}